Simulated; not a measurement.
{"formula": "ZnSiSb2", "space_group": "I-42d", "property": "point defect", "of": {"defect": "O on Sb's site"}, "method": {"name": "r²SCAN+rVV10 supercell at one k-point, searched from several starting structures in PBEsol, corrected for its size, and set against HSE06's band edges", "program": "VASP 6.6.1, with our DFT code for the band edges and the permittivity, and pydefect 0.10.1 for the correction"}, "notes": ["Charges from +1 to −3 were calculated, in a supercell of 48 atoms whose images lie 11.2 Å apart. There, at one mean-value k-point, away from Γ, VASP relaxed 20 defect structures with PBEsol, and then, with r²SCAN+rVV10, the best at each charge that the defect held. A relaxation stops, often at its first step in the second functional, once it is predicted to gain under 4 meV more in the first or 8 meV in the second, and that gain is counted. One that runs out of steps may have up to 50 meV left. The size correction (after Kumagai and Oba) uses a static permittivity of 14.8 to 15.1 by axis.", "O₂ is taken as no richer than at 1000 K and 1 bar, and all else is at 0 K.", "The remaining notes are on the crystal's structure and ground state.", "Without spin–orbit coupling, a narrow gap in r²SCAN+rVV10 of a compound of Sb, Te, Hg or Tl can be too wide as well as too narrow.", "With spin–orbit coupling a gap in r²SCAN+rVV10 is usually too narrow, so it needn't be nearer the real one than the gap without."], "caution": "Some of these results are doubtful; see the notes after them.", "structure": {"cell": {"a": 6.038, "c": 11.898}, "sites": [["Zn", "4a", 0, 0, 0], ["Si", "4b", 0, 0, 0.5], ["Sb", "8d", 0.2541, 0.25, 0.125]], "relaxed_in": "r²SCAN+rVV10", "starting_structure": "a calculated one from the Alexandria database"}, "values": {"host_band_gap_eV": 1.18, "stable_charges": [1, -1, -3], "further_charges_may_be_stable": true, "transition_levels": [{"charges": "+1/-1", "above_valence_band_eV": 0.38, "below_conduction_band_eV": 0.8}, {"charges": "-1/-3", "above_valence_band_eV": 0.87, "below_conduction_band_eV": 0.3}], "formation_energy_with_fermi_level_at_valence_band_top_eV": {"+1": 2.63, "0": 3.26, "-1": 3.39, "-2": 4.35, "-3": 5.13}, "formation_energy_with_fermi_level_in_mid_gap_eV": 2.8, "growth_for_these_energies": {"favours_the_defect": "most", "chemical_potentials_from_elements_at_0_K_eV": {"O": -4.58, "Sb": -0.06}, "in_equilibrium_with": ["the phases into which the crystal would decompose, in its place", "elemental Si", "solid ZnSb₂ (structure by analogy)", "solid SiO₂ from the Materials Project", "solid ZnSb from the Materials Project"]}, "capture_of_a_carrier": {"charge_before": 0, "captures": "hole", "zero_phonon_line_eV": 0.63, "relaxation_energy_eV": 0.31, "mean_phonon_energy_meV": 24, "huang_rhys_factor": 12.8, "classical_barrier_to_nonradiative_capture_eV": 0.08, "emission_peak_if_radiative_eV": 0.32, "emission_width_at_300_K_eV": 0.31}}, "ground_state": {"method": "r²SCAN+rVV10", "program": "our DFT code", "energy_above_hull_meV_per_atom": 40, "magnetic_order": "none"}, "notes_on_the_results": {"notes": ["Aligned by the mean electrostatic potential, HSE06's valence-band top lies 0.19 eV below r²SCAN+rVV10's, and its conduction-band bottom 0.16 eV above r²SCAN+rVV10's, whose gap is 0.83 eV with the supercell's settings. These values leave out spin–orbit coupling, which narrows the ground state's gap by 0.19 eV. Unless it is said below, a deep level stays put while those edges move, so its depth changes by that edge's shift.", "The level (+1/−1) takes more than one electron at once (negative U), and there the charge 0 lies 0.25 eV higher. The level (−1/−3) takes more than one electron at once, but there the charge −2 lies 0.09 eV higher, so near that a negative U isn't shown.", "At a charge of +1, it has 2 Si at 1.70 Å, where Sb had 2 Si at 2.59 Å and 2 Zn at 2.62 Å (of which 2 Zn are now 3.75 to 3.83 Å away), and lies 1.1 Å off the site. At a charge of −1, it has 1 Si at 1.67 Å and 2 Zn at 2.10 Å, where Sb had 2 Si at 2.59 Å and 2 Zn at 2.62 Å (of which 1 Si is now 3.14 Å away), and lies 0.9 Å off the site. At a charge of −3, it has 1 Si at 1.62 Å and 1 Zn at 1.94 Å, where Sb had 2 Si at 2.59 Å and 2 Zn at 2.62 Å (of which 1 Zn is now 3.52 Å away and 1 Si is now 3.09 Å away), and lies 1.2 Å off the site, and one Si atom has moved 2.4 Å towards the defect's site.", "These energies put the crystal 40 meV per atom above its competing phases of other formulas, so it is taken as level with them, which narrows the chemical potentials' range or fixes them.", "At a charge of 0 the defect can capture a hole from the valence-band top, which frees 0.63 eV. The atoms then move, by 4.7 amu^½ Å in mass-weighted distance, and give 0.31 eV to phonons, so the emission peaks at 0.32 eV. By the forces that set off that motion, the phonons' mean energy is 24 meV, and so the Huang–Rhys factor is 13. That makes the band 0.21 eV wide at half its height in the cold, and 0.31 eV at 300 K. The two states' parabolas cross 0.08 eV up, which is the classical barrier to capture without light. Any error in HSE06's gap passes into these energies. This capture is at the level (+1/0), 0.63 eV above the valence-band top and 0.55 eV below the conduction-band bottom. That isn't among the levels above, since the state at a charge of 0 misses being stable by 0.25 eV where it comes nearest. In that state, with one unpaired electron and 43% of the atoms' spin on one Si and one Sb, it has 2 Si at 1.69 to 1.72 Å, where Sb had 2 Si at 2.59 Å and 2 Zn at 2.62 Å (of which 2 Zn are now 3.61 to 3.70 Å away), and lies 1.0 Å off the site, and one Si atom has moved 0.7 Å towards the defect's site. Stiff modes rule the phonons' mean energy, so the Huang–Rhys factor is a lower bound. In our tests in GaN, this method's emission peaks were 0.15 to 0.9 eV too low.", "The size correction reaches 1.6 eV, so the energy at a charge of −3 is less sure. Only the nearest neighbours are listed, so longer bonds may be left out."], "on_the_method": {"known_error": "Twenty donors' levels were 0.15 eV from measured ones on average, but the seven deeper than 0.1 eV were 0.4 off and the worst 1.4; formation energies were 0.5 eV off for Schottky and Frenkel pairs, nearly all in halides, and a like calculation of neutral oxygen vacancies was 0.8 eV off."}}, "run_times": {"this_property": ["Our DFT code, r²SCAN single point, 2 runs (8 atoms): 7 s (75 k-points) and 12 s (200 k-points) on 4 vCPUs (AMD EPYC).", "Our DFT code, r²SCAN single point with band energies, 2 runs (8 atoms, 5×5×5 k-mesh): 12 s (bands at 24 k-points) and 17 s (bands at 70 k-points) on 4 vCPUs (AMD EPYC).", "Our DFT code, HSE06 single point with band energies (8 atoms, 75 k-points, bands at 5 k-points): 73 s on 16 vCPUs (Intel Xeon).", "Our DFT code, r²SCAN single point with band energies (8 atoms, 5×5×5 k-mesh, bands at 4 k-points): 13 s on 4 vCPUs (Intel Xeon).", "Our DFT code, r²SCAN DFPT Γ-point phonons, permittivity and Born charges with their ground state (8 atoms, 5×5×5 k-mesh, 9×9×9 k-mesh for the density and further k-points of its own for the field's response): 2.8 min on 16 vCPUs (Intel Xeon).", "pydefect, finite-size charge corrections, 23 runs: 2 to 3 s each on 4 vCPUs (AMD EPYC), summing to 62 s.", "Its runs, timed or not, include those on the perfect crystal, and any on an element, but not those behind its hull of competing phases."]}}